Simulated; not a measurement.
{"formula": "Rb2Y2BiO6", "space_group": "C2/m", "property": "relaxed structure and formation energy", "method": {"name": "r²SCAN", "program": "dft", "known_error": "On oxides and halides in our tests, it missed measured formation enthalpies by 0.07 eV per atom and volumes by 1% on average. Its competing phases and elements may have used any of our builds. Put on one zero, their energies agreed within 0.13 meV per atom in nine of ten, but about one magnetic run in fifty ended in another state."}, "notes": ["A learned potential took the relaxation's first steps, and DFT finished it. No distortion of lower symmetry was looked for, except any that an order of spins or orbitals brings, so the crystal may be unstable against one.", "The values with spin–orbit coupling rest on a further run, with no atom moved and the spins started along c. All the others leave it out. In our tests on four compounds of Pb, formation energies lay 0.12 eV per atom below measured enthalpies on average without the coupling, and 0.03 below with it.", "The hull is built from a list of measured and predicted phases of these elements, in the same method. Most of those were relaxed by a learned potential and then loosely by DFT, which in a few left the potential's cell as it was.", "In our tests the cohesive energies of 22 transition metals missed by 0.4 eV per atom on average, and a compound carries its elements' errors in proportion.", "Without spin–orbit coupling, which lowers free atoms of Tl, Pb, Bi and Po, the cohesive energy is too high.", "A label such as O1 counts that element's sites, in the structure's order.", "The formation energy is relative to bcc Rb, hcp Y (ferromagnetic in r²SCAN, unlike the real metal; the moments lower that metal by about 40 meV per Y atom), rhombohedral Bi and O₂ molecules.", "Our list of phases has no other structure of this formula, so none was compared.", "r²SCAN can choose the wrong magnetic order, or give one to a crystal that really has none."], "caution": "Some of these results are doubtful; see the notes after them.", "values": {"formation_energy_eV_per_atom": -2.437, "energy_above_hull_meV_per_atom": 97, "cohesive_energy_eV_per_atom": 5.08, "band_gap_eV": 0.29, "gap_is_direct": false, "least_direct_gap_eV": 1.73, "density_g_per_cm3": 5.26, "volume_Å3_per_atom": 18.75, "magnetic_order": "ferromagnetic", "kind_of_order_is_decided_in_this_method": false, "net_moment_μB_per_formula_unit": 1.0, "formation_energy_with_spin_orbit_eV_per_atom": -2.394, "band_gap_with_spin_orbit_eV": 0.29, "dimensions_of_bonding": 3, "is_polar": false, "nearest_neighbours_Å": {"Bi–O": 2.26, "Y–O": 2.28, "Rb–O": 2.94}, "neighbours": {"Rb": "6 O (2 at 2.94, 2 at 2.96 and 2 at 2.97 Å)", "Y": "6 O (2 at 2.28, 2 at 2.30 and 2 at 2.31 Å) [YO₆ octahedron, angles 82 to 100°]", "Bi": "6 O (2 at 2.26 and 4 at 2.30 Å) [BiO₆ octahedron, angles 81 to 99°]", "O1": "1 Bi at 2.26 Å, 2 Y at 2.30 Å and 2 Rb at 2.96 Å", "O2": "2 Y at 2.28 and 2.31 Å, 1 Bi at 2.30 Å and 2 Rb at 2.94 and 2.97 Å"}, "shortest_distances_of_other_pairs_Å": {"Y–Y": 3.43, "Rb–Rb": 3.44, "Y–Bi": 3.45, "Rb–Bi": 3.86, "Rb–Y": 3.87}, "lowest_mixture_of_other_formulas": [{"formula": "Y2O3", "space_group": "Ia-3", "share_of_atoms": 0.455, "formation_energy_eV_per_atom": -3.871, "structure_is_from": "the Materials Project"}, {"formula": "Rb3BiO4", "space_group": "P-1", "share_of_atoms": 0.364, "formation_energy_eV_per_atom": -1.397, "structure_is_by_analogy": true}, {"formula": "RbBiO2", "space_group": "C2/c", "share_of_atoms": 0.182, "formation_energy_eV_per_atom": -1.465, "structure_is_from": "the Materials Project"}], "energy_above_that_mixture_meV_per_atom": 97}, "structure": {"cell": {"a": 5.995, "b": 10.37, "c": 6.915, "beta": 106.33}, "sites": [["Rb", "4g", 0, 0.166, 0], ["Y", "4h", 0, 0.3345, 0.5], ["Bi", "2c", 0, 0, 0.5], ["O", "4i", 0.2709, 0, 0.3303], ["O", "8j", 0.2188, 0.1687, 0.6693]], "relaxed_in": "r²SCAN", "before_relaxation": {"source": "a calculated one from the Alexandria database", "space_group": "C2/m", "cell": {"a": 6.054, "b": 10.477, "c": 6.998, "beta": 106.31}, "sites": [["Rb", "4g", 0, 0.1662, 0], ["Y", "4h", 0, 0.3345, 0.5], ["Bi", "2c", 0, 0, 0.5], ["O", "4i", 0.2719, 0, 0.3297], ["O", "8j", 0.2193, 0.1692, 0.6697]]}}, "notes_on_the_results": {"notes": ["Through its 6 O, Y shares edges with 3 Y and 3 Bi. Through its 6 O, Bi shares edges with 6 Y. That count leaves out Rb.", "The magnetic order is undecided, since a rougher run with opposed spins, which are slight within the atomic spheres, ended near or below parallel spins and wasn't followed up.", "The band gap runs from the top of the valence bands at a point near k = (0.22, 0.37, 0.4) in the majority spin to the bottom of the conduction bands at Γ in the other. The least direct gap within one spin lies at a point near k = (0.7, 0, −0.22). Here k is in the reciprocal axes of the conventional cell.", "In r²SCAN, a gap as narrow as this crystal's is often half the real one, or less.", "By the formula's charges, its Bi has a partly filled s shell, so in the real crystal those ions may split into two valences, and have no moments. In our tests the lowest forms of BaBiO₃, SrBiO₃ and BiO₂ had two Bi sites and no moments."]}, "run_times": {"relaxation_and_ground_state": ["The learned potential PET-MAD, first guess at the structure, which DFT may not use (11 atoms): 9 s on 4 vCPUs (Intel Xeon).", "r²SCAN single point, 7 runs (11 atoms): from 8 s (63 k-points, light settings) to 16 s (80 k-points, spin-polarised, light settings) on 4 vCPUs (Intel Xeon), summing to 89 s.", "r²SCAN single point, 8 runs: from 10 s (11 atoms, 192 k-points, spin-polarised) to 19 s (22 atoms, 40 k-points, spin-polarised, light settings) on 16 vCPUs (Intel Xeon), summing to 2.0 min.", "r²SCAN relaxation (11 atoms, 100 k-points, spin-polarised, 4 steps): 15 s on 16 vCPUs (Intel Xeon).", "r²SCAN single point with band energies, 3 runs (11 atoms, 192 k-points, spin-polarised): from 13 s (bands at 17 k-points) to 29 s (bands at 198 k-points) on 16 vCPUs (Intel Xeon), summing to 57 s.", "r²SCAN single point with band energies (11 atoms, 63 k-points, bands at 19 k-points, spin-polarised): 27 s on 4 vCPUs (Intel Xeon).", "r²SCAN+SOC single point with band energies (11 atoms, 63 k-points, bands at 19 k-points): 24 s on 16 vCPUs (Intel Xeon).", "Together these used 66 vCPU-minutes."]}}